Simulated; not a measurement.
{"formula": "C7H6AgN5", "space_group": "P2_1/c", "property": "spin–orbit splittings at the band edges", "method": {"name": "r²SCAN with spin–orbit coupling", "program": "dft", "known_error": "In our tests on 11 semiconductors with no atom heavier than tellurium, r²SCAN's split-off energies were typically 5% under the measured ones (in Carrier and Wei, arXiv:cond-mat/0403409), while its gaps are usually too narrow, and its spin splittings have had only one test against measurement (Sakano et al., arXiv:1205.3005)."}, "notes": ["The bands, and so the gap, were made self-consistent with spin–orbit coupling, with no atom moved.", "The crystal has an inversion, which with time reversal keeps every level twofold, so no band's spins are split.", "Coordinates of k are in the reciprocal axes of the conventional cell.", "The remaining notes are on the crystal's structure and ground state.", "The gap in r²SCAN+rVV10 is typically 20 to 30% too narrow, by our tests."], "values": {"r²SCAN_gap_without_the_coupling_eV": 3.09, "r²SCAN_gap_with_the_coupling_eV": 3.08, "valence_top_at": "near k = (0.21, 0.19, 0.02)", "conduction_bottom_at": "Γ", "valence_spin_splitting_meV": 0, "valence_spin_splitting_coefficient_α_eV_Å": 0, "conduction_spin_splitting_meV": 0, "conduction_spin_splitting_coefficient_α_eV_Å": 0}, "structure": {"cell": {"a": 9.587, "b": 6.454, "c": 12.565, "beta": 106.68}, "sites": [["Ag", "4e", 0.0883, 0.1836, 0.285], ["C", "4e", 0.1314, 0.226, 0.5461], ["C", "4e", 0.2878, 0.1977, 0.5839], ["C", "4e", 0.3547, 0.1197, 0.6903], ["C", "4e", 0.3759, 0.248, 0.0167], ["C", "4e", 0.4081, 0.6567, 0.8378], ["C", "4e", 0.4744, 0.7303, 0.9454], ["C", "4e", 0.4959, 0.6009, 0.7705], ["N", "4e", 0.0464, 0.2365, 0.1119], ["N", "4e", 0.0479, 0.2246, 0.4405], ["N", "4e", 0.09, 0.7143, 0.4551], ["N", "4e", 0.0892, 0.737, 0.5571], ["N", "4e", 0.2575, 0.6372, 0.7987], ["H", "4e", 0.2055, 0.7153, 0.8466], ["H", "4e", 0.2158, 0.6678, 0.7158], ["H", "4e", 0.2876, 0.0701, 0.7422], ["H", "4e", 0.3268, 0.1838, 0.9346], ["H", "4e", 0.4071, 0.7279, 0.4983], ["H", "4e", 0.4454, 0.5417, 0.6877]], "relaxed_in": "r²SCAN+rVV10", "starting_structure": "a measured one from the Crystallography Open Database"}, "ground_state": {"method": "r²SCAN+rVV10", "program": "dft", "energy_above_hull_meV_per_atom": 246, "magnetic_order": "none"}, "notes_on_the_results": {"notes": ["Without the coupling, neither edge is a threefold level that lies clear of the other bands, so no split-off energy is given.", "The remaining notes are on the crystal's structure and ground state.", "Its volume ends 7% smaller than in the measured structure from which it began. The calculation leaves out thermal and zero-point expansion."]}, "run_times": {"this_property": ["r²SCAN single point, 2 runs (76 atoms): 7 s (12 k-points) and 18 s (48 k-points) on 16 vCPUs (AMD EPYC).", "r²SCAN single point with band energies, 3 runs (76 atoms, 12 k-points): from 15 s (bands at 20 k-points) to 23 s (bands at 45 k-points) on 16 vCPUs, summing to 55 s.", "r²SCAN+SOC single point with band energies (76 atoms, 12 k-points, with a search for the band edges over many further k-points): 41 s on 16 vCPUs (AMD EPYC).", "Together these used 32 vCPU-minutes."]}}